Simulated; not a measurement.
{"formula": "Cs2KGaP2", "space_group": "Ibam", "property": "Bader charges", "method": {"name": "r²SCAN+rVV10, with Bader's analysis of the density", "program": "our DFT code", "known_error": "In our tests on over 100 crystals, our DFT code's and VASP's mean charges of an element differed by 0.01 e in the median, and by about 0.3 e at most, in perchlorates, where our DFT code's match a calculation with all the electrons."}, "notes": ["A Bader charge is not an oxidation state: in a salt it's usually smaller, and in an alloy it also counts how the atoms share the space.", "Our own script averages the atoms' charges, and gives any maximum of the density on a bond between two like atoms of a non-metal or metalloid to those atoms.", "The remaining notes are on the crystal's structure and ground state.", "The gap in r²SCAN+rVV10 is typically 20 to 30% too narrow, by our tests."], "structure": {"cell": {"a": 7.425, "b": 15.434, "c": 6.613}, "sites": [["Cs", "8j", 0.2425, 0.3249, 0], ["K", "4a", 0, 0, 0.25], ["Ga", "4b", 0.5, 0, 0.25], ["P", "8j", 0.1762, 0.5824, 0]], "relaxed_in": "r²SCAN+rVV10", "starting_structure": "a calculated one from the Alexandria database"}, "values": {"mean_charges_e": {"Cs": 0.69, "K": 0.72, "Ga": 0.75, "P": -1.43}, "mean_basin_volumes_Å3": {"Cs": 40.1, "K": 20.2, "Ga": 15.2, "P": 36.9}}, "ground_state": {"method": "r²SCAN+rVV10", "program": "our DFT code", "energy_above_hull_meV_per_atom": 5, "magnetic_order": "none"}, "run_times": {"this_property": ["Our DFT code, r²SCAN+rVV10 single point with Bader charges (12 atoms, 120 k-points): 42 s on 4 vCPUs (Intel Xeon)."]}}